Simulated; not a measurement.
{"formula": "Sm(IO3)3", "space_group": "P2_1/c", "property": "point defect", "of": {"defect": "interstitial Sm"}, "method": {"name": "r²SCAN supercell at one k-point, searched from several starting structures in PBEsol, corrected for its size, and set against HSE06's band edges, with the 4f electrons of Sm held in the core, as many as Sm³⁺ has", "program": "VASP 6.6.1, with our DFT code for the band edges and the permittivity, and pydefect 0.10.1 for the correction", "known_error": "This sort of defect wasn't checked systematically, but donors' levels deeper than 0.1 eV were 0.4 eV from measured ones on average, and anion vacancies' 0.6 eV; any level at which the 4f shell of Sm gains or loses an electron is missing, and so is any charge that needs one; formation energies were 0.5 eV off for Schottky and Frenkel pairs, nearly all in halides, and a like calculation of neutral oxygen vacancies was 0.8 eV off."}, "notes": ["Charges from +3 to −3 were calculated, in a supercell of 104 atoms whose images lie 11.2 Å apart. There, at one mean-value k-point, away from Γ, VASP relaxed 16 defect structures with PBEsol, and then, with r²SCAN, the best at each charge that the defect held. A relaxation stops, often at its first step in the second functional, once it is predicted to gain under 4 meV more in the first or 8 meV in the second, and that gain is counted. One that runs out of steps may have up to 50 meV left. The size correction (after Kumagai and Oba) uses a static permittivity of 7.9 to 9.7 by axis.", "Each charge's spin was chosen at a k-point that splits degenerate levels, and in PBEsol unless another came close there, so a higher one may be the true one. Only its likeliest places were calculated, so a lower one may have been missed. Only the nearest neighbours are listed, so longer bonds may be left out.", "The remaining notes are on the crystal's structure and ground state.", "Sm is calculated as trivalent, with its 4f electrons held in the core, so their moment and levels are left out. Its PAW file is pslibrary's, regenerated with an added f projector that was set by agreement with VASP.", "Sm's empty 4f level may really lie below the conduction band, and narrow the gap.", "The gap in r²SCAN is usually too narrow, unless a real 4f level lies inside it.", "The ground state's values with spin–orbit coupling are our DFT code's without it, plus the changes that VASP finds in r²SCAN, since our DFT code can't add it with our PAW files that hold 4f electrons in the core."], "caution": "Some of these results are doubtful; see the notes after them.", "structure": {"cell": {"a": 7.205, "b": 8.596, "c": 13.499, "beta": 99.6}, "sites": [["Sm", "4e", 0.1736, 0.2433, 0.1444], ["I", "4e", 0.1692, 0.7061, 0.112], ["I", "4e", 0.2681, 0.0223, 0.8904], ["I", "4e", 0.3282, 0.544, 0.8578], ["O", "4e", 0.0224, 0.5232, 0.3873], ["O", "4e", 0.0283, 0.1691, 0.4864], ["O", "4e", 0.1478, 0.6919, 0.825], ["O", "4e", 0.1586, 0.5274, 0.1824], ["O", "4e", 0.233, 0.2086, 0.8256], ["O", "4e", 0.3207, 0.0792, 0.0205], ["O", "4e", 0.338, 0.0285, 0.2327], ["O", "4e", 0.3627, 0.6641, 0.0466], ["O", "4e", 0.4745, 0.1727, 0.6354]], "relaxed_in": "r²SCAN", "starting_structure": "a calculated one from the Materials Project"}, "values": {"stable_charges": null, "transition_levels": null, "formation_energy_with_fermi_level_at_valence_band_top_eV": null, "formation_energy_with_fermi_level_in_mid_gap_eV": null}, "ground_state": {"method": "r²SCAN", "program": "our DFT code", "energy_above_hull_meV_per_atom": 6, "magnetic_order_without_4f_moments": "none"}, "notes_on_the_results": {"notes": ["The band edges are HSE06's, by our DFT code, 5.0 eV apart. Aligned by the mean electrostatic potential, HSE06's valence-band top lies 0.60 eV below r²SCAN's, and its conduction-band bottom 0.37 eV above r²SCAN's, whose gap is 4.03 eV with the supercell's settings. These values leave out spin–orbit coupling, which narrows the ground state's gap by 0.04 eV. The 4f electrons of Sm are held in the core, so any band edge, level or trapping that they would bring is left out. Unless it is said below, a deep level stays put while those edges move, so its depth changes by that edge's shift.", "The defect's levels aren't settled, since at a charge of +3, +2 and −2 the whole cell rearranged. Started from the same rearrangement, the perfect supercell gains nothing that matters in PBEsol, so the rearrangement is the defect's own, and reaches too far for this cell.", "The study goes on without counting those runs of the defect, so none of the numbers below is settled. As the Fermi level rises through the gap, the defect's charge goes from +3 to +1, then −1, then −2, then −3. (+3/+1) lies 1.62 eV above the valence-band top and 3.37 eV below the conduction-band bottom. It takes more than one electron at once (negative U), and there the charge +2 lies 0.77 eV higher. (+1/−1) lies 3.03 eV above the valence-band top and 1.96 eV below the conduction-band bottom. It takes more than one electron at once (negative U), and there the charge 0 lies 0.26 eV higher. (−1/−2) lies 3.99 eV above the valence-band top and 1.00 eV below the conduction-band bottom. (−2/−3) lies 4.01 eV above the valence-band top and 0.99 eV below the conduction-band bottom.", "At a charge of +3, it has 6 O at 2.21 to 2.58 Å. At a charge of +1, it has 6 O at 2.15 to 2.62 Å, and one I atom has moved 1.4 Å away from it. At a charge of −1, it has 6 O at 2.20 to 2.63 Å, and 3 O atoms have moved 0.9 to 1.1 Å off their sites. At a charge of −2, with one unpaired electron and 65% of the atoms' spin on one I and one O, it has 6 O at 2.17 to 2.57 Å, and one I atom has moved 1.2 Å away from it. At a charge of −3, it has 3 O at 2.10 to 2.50 Å, and one O atom has moved 1.4 Å towards it.", "Formation energy, not settled: 4.86 eV with the Fermi level in mid-gap (−0.87 eV at the valence-band top and 1.45 eV at the conduction-band bottom), with a chemical potential, counted from the element at 0 K, of −9.99 eV for Sm, in equilibrium with I₂ gas at 1000 K and 1 bar and solid Sm₃IO₈ (structure by analogy). By these energies the crystal can't form from I₂ and O₂ at 1000 K and 1 bar (−1.06 eV for I and −1.10 eV for O), so the growth that needs the least of those gases is taken, whether or not it is the best. Where the energy is below zero, the defect would form until it had moved the Fermi level. The competing phases have Sm only as trivalent, so a real phase with another valence could raise the defect's least cost.", "At a charge of −1 the defect can capture a hole from the valence-band top, which frees 2.78 eV. Its luminescence isn't settled, since its levels aren't, so these numbers are only for information. The atoms then move, by 5.7 amu^½ Å in mass-weighted distance, and give 1.02 eV to phonons, so the emission peaks at 1.76 eV. Of that relaxation, 0.23 eV is the correction for the cell's size, mostly for the ions' polarisation beyond it. The motion and its forces are only those within the cell. By the forces that set off that motion, the phonons' mean energy is 47 meV, and so the Huang–Rhys factor is 22. That makes the band 0.51 eV wide at half its height in the cold, and 0.61 eV at 300 K. The two states' parabolas cross 0.76 eV up, which is the classical barrier to capture without light. Any error in HSE06's gap passes into these energies. This capture is at the level (0/−1), 2.78 eV above the valence-band top and 2.22 eV below the conduction-band bottom. That isn't among the levels above, since the state at a charge of 0 misses being stable by 0.26 eV where it comes nearest. In that state, with one unpaired electron and 81% of the atoms' spin on one I and two O, it has 6 O at 2.21 to 2.61 Å, and one I atom has moved 1.2 Å away from it.", "At a charge of +3, +2 and −2 at least one starting structure didn't settle, or rearranged the whole cell, and is left out.", "These further numbers aren't settled. States at a charge of +3, +2 and −2 aren't counted, since the whole cell rearranged. If they are counted, then by r²SCAN's own states, at +3, +2, +1, 0, −1, −2 and −3, (+3/+1) lies 1.77 eV above the valence-band top, (−1/−2) lies 1.17 eV below the conduction-band bottom, (−2/−3) lies 0.81 eV below the conduction-band bottom and the uncounted state at a charge of +2 misses being stable by 0.86 eV.", "The remaining notes are on the crystal's structure and ground state.", "The crystal lies 6 meV per atom above another structure of this formula, one built by analogy with a form of PrI₃O₉, in space group P2_1/c too but with its atoms arranged differently."]}, "run_times": {"this_property": ["Our DFT code, r²SCAN single point (52 atoms, 18 k-points): 10 s on 16 vCPUs (AMD EPYC).", "Our DFT code, HSE06 single point with band energies (52 atoms, 8 k-points, bands at 1 k-point): 6.9 min on 32 vCPUs (Intel Xeon).", "Our DFT code, r²SCAN single point with band energies (52 atoms, 24 k-points, bands at 4 k-points): 12 s on 16 vCPUs (AMD EPYC).", "Our DFT code, r²SCAN DFPT Γ-point phonons, permittivity and Born charges with their ground state (52 atoms, 18 k-points): 83 min on 16 vCPUs (AMD EPYC).", "pydefect, finite-size charge corrections, 24 runs: 1 to 3 s each on 4 vCPUs, summing to 46 s.", "Its runs, timed or not, include those on the perfect crystal, and any on an element, but not those behind its hull of competing phases."]}}